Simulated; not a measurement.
{"series": "on Si₀.₅Ge₀.₅(100), with OH on each dimer's Si and H on its Ge, on alternate sides of the row: M(NMe₂)₄ binds at O–H and loses NMe₂ as HNMe₂", "what_changes": "the central atom M", "about": "These values are gathered from the members' own records, and the series may have further members that aren't given here. A pair of members is compared in the methods that have both. The methods disagree on it if two put it in opposite orders, each by more than any stated margin, and it's otherwise too close to tell if one is within that margin. Signs are counted likewise. A percentage is null where the mean size is within the margin. Agreement between methods doesn't show that they're right.", "quantities": [{"quantity": "the largest rise on the whole way from the reactants to the products, any desorption included, in eV", "methods_and_checks": ["Plane-wave PAW DFT on slabs in the DFT code, with no zero-point terms. A learned potential proposed the structures, r²SCAN+rVV10 converged them, and any other method is a single point on those. This sort of step missed our check against measurements. Against 4 measured apparent activation energies, of silanes with silica's OH and of water with Al–CH₃, with zero-point terms added, r²SCAN+rVV10 was off by 0.27 eV on average (31% of their mean size), and too low in 2. On the same structures the error was 0.26 eV (30%) in HSE06-D3(BJ), 0.28 eV (33%) in rev-vdW-DF2, 0.48 eV (56%) in RPBE. Of 5 differences over 0.3 eV between those cases, r²SCAN+rVV10 had the right sign in 3, and was off by 0.45 eV (55%) on average. One reference was measured in supercritical CO₂, and one is our slope through two measured rates. No barrier of a metal precursor, or on a nitride, was checked. As a rough test of energies, one molecule's ligand exchanges in r²SCAN+rVV10 released this share of a whole cycle's measured heat, which includes the film's condensation: 72% for Al₂O₃. RPBE has no dispersion term, so can put a state that dispersion binds, as it does a large adsorbed molecule, far too high. The methods' agreement is therefore also counted without it."], "members": [{"member": "Hf", "note": "No saddle was found.", "r²SCAN+rVV10": 0.94, "HSE06-D3(BJ)": 0.86, "rev-vdW-DF2": 0.81, "RPBE": 0.0, "ωB97M-V": 1.01}, {"member": "Ti", "r²SCAN+rVV10": 0.33, "HSE06-D3(BJ)": 0.19, "rev-vdW-DF2": 0.23, "RPBE": 0.42, "ωB97M-V": 0.29}], "agreement": {"margin": 0.03, "all methods but RPBE": {"on_each_member's_sign": {"agree": 2, "disagree": 0}, "on_each_pair's_order": {"agree": 1, "disagree": 0}}, "all methods": {"on_each_member's_sign": {"agree": 1, "disagree": 0, "too_close_to_tell": 1}, "on_each_pair's_order": {"agree": 0, "disagree": 1}}, "HSE06-D3(BJ) against r²SCAN+rVV10": {"on_each_member's_sign": {"agree": 2, "disagree": 0}, "on_each_pair's_order": {"agree": 1, "disagree": 0}, "mean_difference": -0.11, "mean_absolute_difference_as_percent_of_the_mean_size": 17.3, "mean_absolute_difference_in_changes_between_members_as_percent_of_their_mean_size": 9.8}, "rev-vdW-DF2 against r²SCAN+rVV10": {"on_each_member's_sign": {"agree": 2, "disagree": 0}, "on_each_pair's_order": {"agree": 1, "disagree": 0}, "mean_difference": -0.115, "mean_absolute_difference_as_percent_of_the_mean_size": 18.1, "mean_absolute_difference_in_changes_between_members_as_percent_of_their_mean_size": 4.9}, "ωB97M-V against r²SCAN+rVV10": {"on_each_member's_sign": {"agree": 2, "disagree": 0}, "on_each_pair's_order": {"agree": 1, "disagree": 0}, "mean_difference": 0.015, "mean_absolute_difference_as_percent_of_the_mean_size": 8.7, "mean_absolute_difference_in_changes_between_members_as_percent_of_their_mean_size": 18.0}, "RPBE against r²SCAN+rVV10": {"on_each_member's_sign": {"agree": 1, "disagree": 0, "too_close_to_tell": 1}, "on_each_pair's_order": {"agree": 0, "disagree": 1}, "mean_difference": -0.425, "mean_absolute_difference_as_percent_of_the_mean_size": 81.1, "mean_absolute_difference_in_changes_between_members_as_percent_of_their_mean_size": 168.9}}}, {"quantity": "the reaction energy, in eV", "methods_and_checks": ["Plane-wave PAW DFT on slabs in the DFT code, with no zero-point terms. A learned potential proposed the structures, r²SCAN+rVV10 converged them, and any other method is a single point on those. This sort of step missed our check against measurements. Against 4 measured apparent activation energies, of silanes with silica's OH and of water with Al–CH₃, with zero-point terms added, r²SCAN+rVV10 was off by 0.27 eV on average (31% of their mean size), and too low in 2. On the same structures the error was 0.26 eV (30%) in HSE06-D3(BJ), 0.28 eV (33%) in rev-vdW-DF2, 0.48 eV (56%) in RPBE. Of 5 differences over 0.3 eV between those cases, r²SCAN+rVV10 had the right sign in 3, and was off by 0.45 eV (55%) on average. One reference was measured in supercritical CO₂, and one is our slope through two measured rates. No barrier of a metal precursor, or on a nitride, was checked. As a rough test of energies, one molecule's ligand exchanges in r²SCAN+rVV10 released this share of a whole cycle's measured heat, which includes the film's condensation: 72% for Al₂O₃. RPBE has no dispersion term, so can put a state that dispersion binds, as it does a large adsorbed molecule, far too high. The methods' agreement is therefore also counted without it."], "members": [{"member": "Hf", "r²SCAN+rVV10": -1.52, "HSE06-D3(BJ)": -1.65, "rev-vdW-DF2": -1.42, "RPBE": -0.77, "ωB97M-V": -1.59}, {"member": "Ti", "r²SCAN+rVV10": -1.46, "HSE06-D3(BJ)": -1.59, "rev-vdW-DF2": -1.37, "RPBE": -0.72, "ωB97M-V": -1.53}], "agreement": {"margin": 0.03, "all methods but RPBE": {"on_each_member's_sign": {"agree": 2, "disagree": 0}, "on_each_pair's_order": {"agree": 1, "disagree": 0}}, "all methods": {"on_each_member's_sign": {"agree": 2, "disagree": 0}, "on_each_pair's_order": {"agree": 1, "disagree": 0}}, "HSE06-D3(BJ) against r²SCAN+rVV10": {"on_each_member's_sign": {"agree": 2, "disagree": 0}, "on_each_pair's_order": {"agree": 1, "disagree": 0}, "mean_difference": -0.13, "mean_absolute_difference_as_percent_of_the_mean_size": 8.7, "mean_absolute_difference_in_changes_between_members_as_percent_of_their_mean_size": 0.0}, "rev-vdW-DF2 against r²SCAN+rVV10": {"on_each_member's_sign": {"agree": 2, "disagree": 0}, "on_each_pair's_order": {"agree": 1, "disagree": 0}, "mean_difference": 0.095, "mean_absolute_difference_as_percent_of_the_mean_size": 6.4, "mean_absolute_difference_in_changes_between_members_as_percent_of_their_mean_size": 16.7}, "ωB97M-V against r²SCAN+rVV10": {"on_each_member's_sign": {"agree": 2, "disagree": 0}, "on_each_pair's_order": {"agree": 1, "disagree": 0}, "mean_difference": -0.07, "mean_absolute_difference_as_percent_of_the_mean_size": 4.7, "mean_absolute_difference_in_changes_between_members_as_percent_of_their_mean_size": 0.0}, "RPBE against r²SCAN+rVV10": {"on_each_member's_sign": {"agree": 2, "disagree": 0}, "on_each_pair's_order": {"agree": 1, "disagree": 0}, "mean_difference": 0.745, "mean_absolute_difference_as_percent_of_the_mean_size": 50.0, "mean_absolute_difference_in_changes_between_members_as_percent_of_their_mean_size": 16.7}}}]}